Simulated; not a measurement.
{"formula": "SrZrO3", "space_group": "Cmcm", "property": "point defect", "of": {"defect": "O vacancy", "site": ["O", "8g", 0.2036, 0.7453, 0.25]}, "method": {"name": "r²SCAN supercell at one k-point, searched from several starting structures in PBEsol, corrected for its size, and set against HSE06's band edges", "program": "VASP 6.6.1, with our DFT code for the band edges and the permittivity, and pydefect 0.10.1 for the correction", "known_error": "Seven anion vacancies' levels were 0.6 eV from measured ones on average; formation energies were 0.5 eV off for Schottky and Frenkel pairs, nearly all in halides, and a like calculation of neutral oxygen vacancies was 0.8 eV off."}, "notes": ["The remaining notes are on the crystal's structure and ground state.", "A real form can lie above another if it is made at high pressure or temperature. DFT can also misrank two forms, as r²SCAN puts rutile above anatase, and hcp Co above bcc.", "The gap in r²SCAN is typically 20 to 30% too narrow, by our tests."], "caution": "Some of these results are doubtful; see the notes after them.", "structure": {"cell": {"a": 8.176, "b": 8.267, "c": 8.24}, "sites": [["Sr", "4c", 0, 0.0063, 0.25], ["Sr", "4c", 0, 0.5116, 0.25], ["Zr", "8d", 0.25, 0.25, 0], ["O", "8e", 0.2088, 0, 0], ["O", "8f", 0, 0.2882, 0.0443], ["O", "8g", 0.2036, 0.7453, 0.25]], "relaxed_in": "r²SCAN", "starting_structure": "a calculated one from the Materials Project"}, "values": {"stable_charges": null, "transition_levels": null, "formation_energy_with_fermi_level_at_valence_band_top_eV": null, "formation_energy_with_fermi_level_in_mid_gap_eV": null}, "ground_state": {"method": "r²SCAN", "program": "our DFT code", "energy_above_hull_meV_per_atom": 7, "magnetic_order": "none"}, "notes_on_the_results": {"notes": ["Charges from +2 to 0 were calculated, in a supercell of 80 atoms whose images lie 11.6 Å apart. There, at one mean-value k-point, away from Γ, VASP relaxed eight defect structures with PBEsol, and then, with r²SCAN, the best at each charge that the defect held. A relaxation stops, often at its first step in the second functional, once it is predicted to gain under 4 meV more in the first or 8 meV in the second, and that gain is counted. One that runs out of steps may have up to 50 meV left. The size correction (after Kumagai and Oba) uses a static permittivity of 43 to 52 by axis. Of three sites it is on the one that is lowest at a charge of +2, by 0.27 and 0.40 eV in PBEsol. Its other charges were started only there, and on another site its levels may differ.", "The band edges are HSE06's, by our DFT code, 5.1 eV apart. Aligned by the mean electrostatic potential, HSE06's valence-band top lies 0.72 eV below r²SCAN's, and its conduction-band bottom 0.29 eV above r²SCAN's, whose gap is 4.08 eV with the supercell's settings. Unless it is said below, a deep level stays put while those edges move, so its depth changes by that edge's shift.", "The defect's levels aren't settled, since the perfect crystal itself gains by the distortion that the defect sets off.", "What follows is what came out all the same, and none of it is settled. Started from the distortion around one of the defect's states, the perfect supercell falls by 0.52 eV in PBEsol, and each state's energy may hold a gain of that kind. As the Fermi level rises through the gap, the defect's charge goes from +2 to +1, then 0. (+2/+1) lies 3.47 eV above the valence-band top and 1.62 eV below the conduction-band bottom. (+1/0) lies 4.81 eV above the valence-band top and 0.27 eV below the conduction-band bottom.", "At a charge of +2, its 2 nearest Zr (at first 2.10 Å away) move about 0.2 Å outwards, and its nearest Sr (at first 2.55 Å away) moves about 0.25 Å outwards. At a charge of +1, with one unpaired electron and 50% of the atoms' spin on two Zr and one Sr, its 2 nearest Zr (at first 2.10 Å away) move about 0.1 Å outwards, and its nearest Sr (at first 2.55 Å away) moves about 0.15 Å outwards. At a charge of 0, its 2 nearest Zr (at first 2.10 Å away) move by under 0.05 Å on average, and its nearest Sr (at first 2.55 Å away) moves about 0.05 Å outwards.", "Formation energy, not settled: −2.10 eV with the Fermi level in mid-gap (−7.19 eV at the valence-band top and 1.09 eV at the conduction-band bottom), under the conditions of growth that favour the defect most, with a chemical potential, counted from the element at 0 K, of −5.96 eV for O, in equilibrium with solid Sr₄Zr₃O₁₀ from the Materials Project and solid Zr₃O from the Materials Project. Under the conditions that favour it least, it costs 4.86 eV more. Where the energy is below zero, the defect would form until it had moved the Fermi level.", "At a charge of +1 the defect can capture a hole from the valence-band top, which frees 3.47 eV. Its luminescence isn't settled, since its levels aren't, so these numbers are only for information. The atoms then move, by 2.7 amu^½ Å in mass-weighted distance, and give 1.06 eV to phonons, so the emission peaks at 2.40 eV. Of that relaxation, 0.35 eV is the correction for the cell's size, mostly for the ions' polarisation beyond it. The motion and its forces are only those within the cell. By the forces that set off that motion, the phonons' mean energy is 53 meV, and so the Huang–Rhys factor is 20. That makes the band 0.56 eV wide at half its height in the cold, and 0.64 eV at 300 K. The two states' parabolas cross 1.4 eV up, which is the classical barrier to capture without light. Any error in HSE06's gap passes into these energies.", "No run was made at a negative charge, since the search stops where PBEsol shows no level of the defect's own for more electrons, so such a state isn't ruled out.", "The remaining notes are on the crystal's structure and ground state.", "The crystal lies 7 meV per atom above another structure of this formula, a measured one (COD 1528398) in space group Pnma."]}, "run_times": {"this_property": ["Our DFT code, r²SCAN single point (20 atoms, 32 k-points): 12 s on 4 vCPUs (AMD EPYC).", "Our DFT code, HSE06 single point with band energies (20 atoms, 32 k-points, bands at 1 k-point): 47 s on 16 vCPUs (AMD EPYC).", "Our DFT code, r²SCAN single point with band energies (20 atoms, 64 k-points, bands at 4 k-points): 15 s on 4 vCPUs (AMD EPYC).", "Our DFT code, r²SCAN DFPT Γ-point phonons, permittivity and Born charges with their ground state (20 atoms, 32 k-points, further k-points of its own for the field's response): 44 s on 16 vCPUs (AMD EPYC).", "pydefect, finite-size charge corrections, 10 runs: 2 to 3 s each on 4 vCPUs (Intel Xeon), summing to 25 s.", "Its runs, timed or not, include those on the perfect crystal, and any on an element, but not those behind its hull of competing phases."]}}